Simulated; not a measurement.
{"formula": "Ta4Nb3Rh", "space_group": "P4/mmm", "property": "orbital make-up of the electronic states", "method": {"name": "r²SCAN, with Löwdin's projections of the states", "program": "our DFT code", "known_error": "In our tests on 61 crystals, our DFT code and VASP agreed within 0.05 eV on a centre and 1 point on a share nine times in ten, but another choice of orbitals often changes a share by 10 to 60% of itself, and typically moves a centre by 0.1 eV, or by 0.3 for an early metal's d and 0.7 for a metal's p."}, "notes": ["Our DFT code projects the states on free atoms' orbitals, made orthogonal by Löwdin's method, and our own script averages over energy, so counts and shares are approximate.", "A shell's centre is the mean energy of the middle 80% of its filled states, over all its element's atoms, and its marks are the means around their 10% and 90% points. Its count includes its share of the bonds, so a formally empty shell has one too.", "Energies are from the Fermi level, and states are counted down to −12 eV, or −17 for Ta 5d and Nb 4d. A shell may have gaps between its marks, so its centre is a mean and needn't be a level. Weight in a distant band can pull a mark far out, and the centre too.", "Densities of states are of both spins, and are converged to about 5%, except beside narrow peaks and in dips. Those at the Fermi level are averaged over about 0.1 eV, so beside a steep edge they take in its tail.", "The rest of the states lies in shells that aren't named, such as most elements' outer s, or in no orbital, as between the atoms. Most metals' empty p shells aren't projected on, so their neighbours' counts and shares take in part of that weight.", "These states are calculated without spin–orbit coupling, which would split Ta 5d."], "values": {"filled_shells": {"Ta 5d": {"electrons_per_atom": 3.9, "centre_eV": -2.0, "lower_mark_eV": -4.2, "upper_mark_eV": -0.4}, "Nb 4d": {"electrons_per_atom": 4.3, "centre_eV": -1.81, "lower_mark_eV": -3.8, "upper_mark_eV": -0.4}, "Rh 4d": {"electrons_per_atom": 8.2, "centre_eV": -3.43, "lower_mark_eV": -4.9, "upper_mark_eV": -1.3}}, "states_at_the_fermi_level_per_eV_per_atom": 1.0, "mean_states_per_eV_per_atom_in_ranges_from_the_fermi_level": {"−1.5 to 0 eV": 1.24, "−0.3 to 0 eV": 1.1, "0 to 0.3 eV": 0.8, "0 to 1.5 eV": 0.77}, "shares_at_the_fermi_level_percent": {"Ta 5d": 41, "Nb 4d": 36, "Rh 4d": 7, "the rest": 16}, "states_at_the_fermi_level_per_eV_per_atom_of_its_element": {"Ta 5d": 0.83, "Nb 4d": 0.98, "Rh 4d": 0.53}}, "structure": {"cell": {"a": 3.27, "c": 13.046}, "sites": [["Ta", "2g", 0, 0, 0.13], ["Ta", "2g", 0, 0, 0.3807], ["Nb", "1c", 0.5, 0.5, 0], ["Nb", "2h", 0.5, 0.5, 0.2547], ["Rh", "1d", 0.5, 0.5, 0.5]], "relaxed_in": "r²SCAN", "starting_structure": "a calculated one from the Alexandria database"}, "ground_state": {"method": "r²SCAN", "program": "our DFT code", "energy_above_hull_meV_per_atom": 56, "magnetic_order": "none"}, "notes_on_the_results": {"notes": ["Within 1.5 eV of the Fermi level the density of states, per eV and atom and averaged over about 0.1 eV, is highest (1.50) at −1.45 eV. It stays above half of that from −2.12 to +0.18 eV, which reaches beyond those 1.5 eV. Within 1.5 eV of the Fermi level it is lowest (0.39) at the upper end of that range."]}, "run_times": {"this_property": ["Our DFT code, r²SCAN single point with density of states (8 atoms, 363 k-points, 2,000-point k-mesh for the density of states): 12 s on 16 vCPUs (AMD EPYC)."]}}